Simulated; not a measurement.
{"fragment": "SiHCl3", "formula": "SiHCl3", "covered_by": "O*, 12 in the cell, or 12.3 a nm²", "face": "CsCl-type RuSi(110)", "about": "Part of a network of reactions for the thermal atomic layer deposition of RuSi on itself. The slab was cut from the crystal at rev-vdW-DF2's lattice (a = 2.931 Å), and is 6.3 Å thick, with its lowest 50% of atoms held and Ru and Si outermost. In rev-vdW-DF2 it had the lowest surface energy of 8 endings of 5 low-index faces that aren't polar, each in its smallest cell, at chemical potentials midway between those of the film's equilibria with its two neighbouring solids. In rev-vdW-DF2's tests of this slab with Cl, CO and an adatom, a finer k-mesh than the energies' moved an energy of adsorption by up to 0.03 eV (1.5%), a wider cell (where the site was the same) by 0.02 eV (1.1%), and more held layers by 0.04 eV (2.2%), where the percentages are of those energies' mean size. The film is taken to be this form of the crystal, though it may grow in another, or be amorphous.", "method": "Plane-wave PAW DFT in our DFT code. rev-vdW-DF2 made the structures and vibrations, from starts that learned potentials proposed, and r²SCAN+rVV10, optB88-vdW and RPBE are single points on those structures. optB88-vdW is close kin to rev-vdW-DF2, so their agreement shows little. RPBE has no dispersion, so it binds large fragments too weakly, to the slab and to each other. A star marks what is adsorbed. Energies are electronic, with no zero-point energy unless they say so. PET-MAD ran with D3 dispersion. The slab is Ru32Si32, with its lowest 32 atoms held, in a cell of 0.97 nm² by 25 Å, with a dipole correction. Its k-mesh is 2×2 shifted for structures and 3×3 for energies, which are extrapolated from a Gaussian smearing of 0.2 eV. Each energy had a search for lower electronic states. rev-vdW-DF2's also tested for a magnet, and the other methods have spin only where it found one. In a bond or a structure the slab's atoms are marked (s) and the layer's (l), and z is from the slab's highest atom under the layer alone. Atoms count as bonded within 1.22 times the sum of their covalent radii plus 0.1 Å, and hollows of different stacking aren't told apart. Wavenumbers are with the slab held still, so by the reduced mass the stretch of a bond to one of its atoms is too low, by up to about half where that atom is much the lighter. The layer is held still too, so the stretch of a heavy atom's bond to one of its light atoms can be several times too low. The layer's copies are spectators, and whatever the equation names is added to them. Every structure has that same count, which stay whole on the slab but are arranged anew, and its energy is taken against the layer alone, as its own search arranged it, which needn't be the lowest way. What is added can squeeze the spectators into the rest of a small cell, which can cost more than on a wide face at this coverage. Only a metal atom that is added, bare or in a complex, may bond to spectators, and not if one of its ligands is their like. Any other bond to one counts as another species, and so as another step. Whether such a layer would form, or last at a process's temperature, isn't tested here.", "the_layer_alone_in_rev-vdW-DF2": {"copies_by_their_bonds": {"O to 2 Si": 6, "O to 2 Ru and 1 Si": 4, "O to 1 Ru and 2 Si": 2}, "it_rebuilds_the_face": "It moves atoms of the slab by up to about 1.5 Å."}, "known_errors": ["Against 9 binding energies of H, O and small molecules on Ru, Rh and Ir, derived from measurements, the mean absolute error was 0.33 eV (29% of the mean size) in rev-vdW-DF2, 0.49 (43%) in r²SCAN+rVV10, 0.33 (29%) in optB88-vdW and 0.29 (25%) in RPBE. In rev-vdW-DF2, all of them were too strong. RPBE's error is mostly that of NH₃ and two alkanes, which it binds too weakly or not at all. In rev-vdW-DF2, 7 differences between them of over 0.2 eV (0.61 on average) were 25% off, and 100% had the right sign. So rev-vdW-DF2 missed our pass mark (0.2 eV and 25%, with differences under 50% off and 85% right in sign). Trends between faces are barely tested. No measured case had a halogen, a precursor or a large ligand, or was on Mo or a compound.", "That check is of clean faces. Among spectators only two values were checked, water's binding among O on Ru and CO's barrier to burning among O on Rh (with 0.44 of a layer, against the measured 0.5), and the mean absolute error was 0.18 eV (20% of the mean size) in rev-vdW-DF2, 0.33 (37%) in r²SCAN+rVV10, 0.18 (21%) in optB88-vdW and 0.27 (30%) in RPBE. These are too few for a pass.", "A lower arrangement may exist. A fragment that is no step's reactant has seldom had such a start.", "Of 161 random states and tops on covered faces, a search twice as long from another seed found one lower by over 0.1 eV for 29 (18%), by 1.12 eV at most, and only a higher one for 25. It found one for 1 of the 2 that had none.", "In 14 random cases with no spin in the narrower cells, VASP's r²SCAN+rVV10 gave the saddles' heights over their two ends within 0.008 eV of this program's on average (1.0% of their mean size), and 0.04 eV at worst."], "search": "The learned potential PET-MAD relaxed 112 starts, and then 144 changes to the lowest. The starts brought the free molecule down onto the layer or into a hole in it, or took its poses from the clean face, so a lower form may lie behind a barrier. Some were set aside, as it bonded to a spectator (4 starts). Another learned potential relaxed the lowest again. DFT relaxed 6 of the proposed structures.", "reaction": "SiHCl3(g) → SiHCl3*", "its_energy_eV": {"covered": {"rev-vdW-DF2": -0.43, "r²SCAN+rVV10": -0.5, "optB88-vdW": -0.57, "RPBE": 0.25, "range": "0.82 eV, 187% of their mean size (0.14 eV without RPBE)", "signs": "differ, but only by RPBE's"}}, "in_rev-vdW-DF2": {"bonded": "it lies clear of the slab", "bonds_to_the_slab_Å": "none, and the nearest contact is 3.50 Å", "own_bonds_Å": {"Cl1–Si2": 2.05, "Si2–H3": 1.47, "Si2–Cl4": 2.06, "Si2–Cl5": 2.04}, "bader_charge_e": 0.01, "bader_charges_e": {"Cl1": -0.73, "Si2": 2.8, "H3": -0.61, "Cl4": -0.73, "Cl5": -0.73}, "work_function_eV": {"the_layer_alone": 5.54, "with_it": 5.67}, "wavenumbers_cm-1": "13 19 30 43 51 60 167 169 235 464 554 570 760 784 2244", "to_the_nearest_spectators_Å": ["H3–O(l) 3.11", "Si2–O(l) 3.15", "H3–O(l) 3.44"], "structure_Å": "Cl1 0.00 0.00 3.03; Si2 0.36 -2.02 3.08; H3 1.56 -2.35 2.29; Cl4 -1.28 -3.03 2.37; Cl5 0.66 -2.58 5.03; O(l) 3.81 -4.14 1.13; O(l) 0.36 -1.46 -0.02; O(l) 3.54 -2.19 -0.51"}, "notes": ["So that value says nothing of the layer's effect, and isn't given."], "notes_on_the_results": {"doubts": ["SiHCl3*, with the layer, moves an atom of the slab by about 1.9 Å, so it doesn't simply lie on the face as that was cut."]}, "run_times": ["a search for a fragment's layers with the learned potential PET-MAD (84 atoms): 2,364 s on 16 vCPUs (AMD EPYC).", "anneals by molecular dynamics, and relaxations with a learned potential, and not DFT (76 atoms): 105 s on one shared H100.", "relaxations with a learned potential, and not DFT, 2 runs (76 to 81 atoms): 3 s each on one shared H100.", "rev-vdW-DF2 relaxation of a slab in our DFT code, 10 runs (76 to 81 atoms): 90 to 229 s each on 16 vCPUs (AMD EPYC, Intel Xeon).", "rev-vdW-DF2 single point on a slab in our DFT code, with a search for lower electronic states, 6 runs (76 to 81 atoms): 23 to 358 s each on 16 vCPUs (AMD EPYC, Intel Xeon).", "a search for a fragment's poses with the learned potential PET-MAD (69 atoms): 406 s on 16 vCPUs (AMD EPYC).", "a search for a fragment's poses among spectators with the learned potential PET-MAD (81 atoms): 651 s on 16 vCPUs (AMD EPYC).", "r²SCAN+rVV10 single point on a slab in our DFT code, with a search for lower electronic states, 3 runs (76 to 81 atoms): 94 to 237 s each on 16 vCPUs (AMD EPYC, Intel Xeon).", "optB88-vdW single point on a slab in our DFT code, with a search for lower electronic states, 3 runs (76 to 81 atoms): 49 to 59 s each on 16 vCPUs (Intel Xeon).", "RPBE single point on a slab in our DFT code, with a search for lower electronic states, 3 runs (76 to 81 atoms): 26 to 55 s each on 16 vCPUs (AMD EPYC, Intel Xeon).", "rev-vdW-DF2 force constants of an adsorbate by finite differences in our DFT code (81 atoms): 492 s on 16 vCPUs (Intel Xeon)."]}